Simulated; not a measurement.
{"formula": "CrO2", "space_group": "P4_2/mnm", "property": "sound speeds, the Debye temperature, and rough estimates of the thermal conductivity", "method": {"name": "Christoffel's equation for sound, starting from the crystal as relaxed in r²SCAN", "program": "dft", "run_in": "r²SCAN", "by_quantity": ["Debye temperature, longitudinal speed of sound, transverse speed of sound: r²SCAN, from the elastic constants"], "in_general": "The elastic constants, from strained cells in the ground state's own method, give the speeds and the Debye temperature. Cahill's model gives the conductivity of a glass, and Slack's formula a rough one for the crystal, with no scattering calculated and the anharmonicity guessed from Poisson's ratio. In our test on 51 measured crystals, with r²SCAN's elastic constants, Slack's was typically off by a factor of 2.6, either way. The ground state's own program gives the stresses. Our own scripts fit the elastic constants to them, and apply the published formulas.", "caveats": ["The ground state's runs didn't search the filling of the open d or f shell, so a state of lower energy, perhaps with a gap, may have been missed."]}, "values": {"longitudinal_sound_speed_of_a_polycrystal_in_km/s": 9.23, "shear_sound_speed_of_a_polycrystal_in_km/s": 5.02, "Debye_mean_of_the_sound_speeds_in_km/s": 5.49, "highest_sound_speed_in_any_direction_in_km/s": 10.26, "lowest_sound_speed_in_any_direction_in_km/s": 3.02, "acoustic_impedance_of_a_polycrystal_in_MRayl": 45.6, "Debye_temperature_from_the_elastic_constants_in_K": 775, "least_lattice_thermal_conductivity_at_300_K_by_Cahill's_model_in_W/(m_K)": 1.62, "lattice_thermal_conductivity_at_300_K_by_Slack's_formula_in_W/(m_K)": null}, "structure": {"cell": {"a": 4.403, "c": 2.913}, "sites": [["Cr", "2a", 0, 0, 0], ["O", "4f", 0.3027, 0.3027, 0]], "relaxed_in": "r²SCAN", "starting_structure": "a measured one from the Crystallography Open Database"}, "notes_on_the_results": {"notes": ["Sound, from the elastic constants by the DFT code's r²SCAN: in a polycrystal 9.23 km/s lengthwise and 5.02 in shear, from a bulk modulus of 255 GPa, a shear modulus of 125 GPa and a density of 4.94 g/cm³. Its acoustic impedance is 45.6 MRayl.", "The three waves' speeds in km/s are 8.07, 7.02 and 5.37 along a; 10.13, 5.37 and 5.37 along c. Over all directions they range from 3.02 to 10.26.", "Debye temperature: 775 K, from a mean speed of 5.49 km/s, which is over the single crystal's directions and weights the slowest waves most.", "Cahill's model gives 1.62 W/(m K) at 300 K for the conductivity that its lattice would have as a glass, which is roughly the least that it could have.", "In r²SCAN it is a metal, whose electrons carry and scatter heat, so Slack's estimate is left out."]}, "run_times": {"this_calculation": ["r²SCAN relaxation in a fixed cell for the elastic constants, 5 runs (6 atoms, 5,175 k-points, spin-polarised): from 44 s to 5.0 min (both of those: 3 steps) on 16 vCPUs, summing to 14 min."]}}